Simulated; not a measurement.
{"formula": "BaZn2In2", "space_group": "I4/mmm", "property": "electric field gradients and quadrupole couplings", "method": {"name": "r²SCAN", "program": "dft", "known_error": "In our tests on 74 crystals, 83 quadrupole couplings of various elements lay typically 10% from the measured ones, and within 25% four times in five, though small ones can be far off."}, "notes": ["The gradients are for atoms at rest. Vzz is the tensor's principal value of largest size. A coupling is the size of eQVzz/h, for the isotope's tabulated quadrupole moment Q (Stone, IAEA, INDC(NDS)-0833, 2021).", "Spin–orbit coupling is left out, which can move the gradients at and beside In. In our tests it moved some heavy elements' by next to nothing, and Bi's in Bi₂Se₃ by over half."], "caution": "Some of these results are doubtful; see the notes after them.", "structure": {"cell": {"a": 4.634, "c": 11.739}, "sites": [["Ba", "2a", 0, 0, 0], ["Zn", "4e", 0, 0, 0.3909], ["In", "4d", 0, 0.5, 0.25]], "relaxed_in": "r²SCAN", "starting_structure": "a calculated one from the Open Quantum Materials Database"}, "values": {"sites": {"Ba": {"Vzz_1e21_V_per_m2": 4.13, "asymmetry": 0.0, "isotope": "137Ba", "quadrupole_coupling_size_MHz": 23.5, "highest_NQR_line_MHz": 11.8}, "Zn": {"Vzz_1e21_V_per_m2": -1.57, "asymmetry": 0.0, "isotope": "67Zn", "quadrupole_coupling_size_MHz": 4.63, "highest_NQR_line_MHz": 1.39}, "In": {"Vzz_1e21_V_per_m2": -8.57, "asymmetry": 0.0, "Vzz_axis": "along c", "isotope": "115In", "quadrupole_coupling_size_MHz": 160, "highest_NQR_line_MHz": 26.7}}}, "ground_state": {"method": "r²SCAN", "program": "dft", "energy_above_hull_meV_per_atom": 35, "magnetic_order": "none"}, "notes_on_the_results": {"notes": ["By Löwdin's projections, In's p orbital along the axis of Vzz holds 0.98 electrons, and the two across it 0.75 each on average. These counts move charge from anions to cations, so they compare only between sites with like neighbours, and to about 0.03 electron. In our tests such counts followed large changes of a gradient, but not always those of about 10%.", "At Ba and Zn, a coarser mesh of k-points may change the gradient by up to a quarter, or by 0.04 × 10²¹ V/m² where it is small."]}, "run_times": {"this_property": ["r²SCAN single point with electric field gradients, 2 runs (5 atoms): 17 s (1,600 k-points) and 27 s (3,087 k-points) on 4 vCPUs (AMD EPYC).", "r²SCAN single point (5 atoms, 864 k-points): 15 s on 4 vCPUs (AMD EPYC).", "Together these used 3.9 vCPU-minutes."]}}